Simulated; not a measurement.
{"material": "amorphous La₀.₉Si₀.₁O₁.₅₅ on GaN", "family": "amorphous insulators on GaN and silicon carbide", "design": {"channel": "GaN", "host": "La", "guest": "Si", "share": 0.1, "nitrogen": 0}, "what": "one periodic stack of amorphous La₀.₉Si₀.₁O₁.₅₅ and GaN(0001), with two interfaces", "formula": "Ga120La34H18N120O68Si4", "method": "Quenched from the melt with the learned potential PET-MAD, and partly relaxed in r²SCAN with the channel's inner planes held. The barriers use this stack's line-up, HSE06 edges for the channel, and dielectric-dependent PBE0 edges for the vibrating glass. The channel is two mirrored halves, whose backs are capped with hydrogen and face each other across a gap.", "check_against_measurements": {"summary": "Barriers for holes were compared with 18 photoemission values from three groups, mostly of simple oxides on GaN. A change of insulator within one group's values was 0.63 eV off, against 1.03 eV for predicting no change, but among the metal oxides alone it was hardly better than predicting no change. Barriers for electrons failed the same check (1.6 eV off, no better than no change), and oxynitrides, the interface's own dipole and the other properties are unchecked.", "properties": {"barrier for holes": {"bar": "missed, with an error in a change of 0.63 eV, where 0.5 was allowed and predicting no change gives 1.03", "least_change_taken_as_resolved": "0.65 eV"}}, "failed": {"barrier for electrons": "an error in a change of 1.63 eV, against a bar of 0.50 and 1.60 for predicting no change"}}, "known_limit": "Against 12 measured cases on GaN and SiC, ten of this method's conduction edges were within about 0.8 eV, as often high as low. MgO's was about 3 eV too low, and that of an oxide of Al and Ti 1.5 eV too high. So a change in the barrier for electrons between insulators was no better than predicting none.", "caveats": ["By our own rule, a cell is partly crystallised if its cations' strongest Bragg peak is over half a perfect crystal's. Glassy ones have 0.15 to 0.4 of it, and some lie between.", "The hybrid's gaps of these glasses can miss those of real films by about 2 eV either way. Silica's is 9.9 eV against a measured 8.9 (Afanas'ev and Stesmans, 2000), and MgO's barriers on GaN are 2.3 eV for holes and 0.1 for electrons, against a measured 1.2 and 2.8 (Supardan and colleagues, 2019)."], "against_photoemission": "This very pair wasn't compared. In the check's La₂O₃ on GaN, the barrier for holes is 0.97 eV below one group's measured value. This design may miss by another amount.", "quench_ps": 13.8, "partly_crystallised": false, "strongest_bragg_peak_of_the_cations": 0.335, "barriers_ev": {"electrons": 1.892, "holes": 0.391}, "r2scan_gap_at_one_k_point_ev": 2.198, "largest_force_left_ev_angstrom": 0.212, "structure_from_learned_potential": {"lattice_angstrom": [[9.567, 5.524, 0.0], [-9.567, 5.524, 0.0], [0.0, 0.0, 47.178]], "sites_fractional": [["Ga", 0.9964, 0.5007, 0.5958], ["Ga", 0.1654, 0.8345, 0.5978], ["Ga", 0.0014, 0.004, 0.5957], ["Ga", 0.1698, 0.3355, 0.5923], ["Ga", 0.3391, 0.6663, 0.5959], ["Ga", 0.332, 0.17, 0.5929], ["Ga", 0.5016, 0.4997, 0.5915], ["Ga", 0.6695, 0.8337, 0.5931], ["Ga", 0.5039, 0.9974, 0.5914], ["Ga", 0.659, 0.3248, 0.5952], ["Ga", 0.8345, 0.6665, 0.5948], ["Ga", 0.832, 0.1652, 0.5928], ["N", 0.1689, 0.6682, 0.5833], ["N", 0.3344, 0.001, 0.5829], ["N", 0.1657, 0.1668, 0.5801], ["N", 0.3349, 0.5017, 0.5799], ["N", 0.501, 0.8296, 0.58], ["N", 0.4994, 0.332, 0.5798], ["N", 0.6683, 0.6674, 0.581], ["N", 0.8349, 0.0002, 0.5804], ["N", 0.6677, 0.1662, 0.5797], ["N", 0.8279, 0.4954, 0.5816], ["N", 0.0018, 0.8357, 0.5821], ["N", 0.0002, 0.3342, 0.5822], ["Ga", 0.1672, 0.6673, 0.5408], ["Ga", 0.3324, 0.9994, 0.5399], ["Ga", 0.166, 0.1661, 0.539], ["Ga", 0.3335, 0.5009, 0.5389], ["Ga", 0.4998, 0.8318, 0.5389], ["Ga", 0.5004, 0.3329, 0.5388], ["Ga", 0.6676, 0.6671, 0.5392], ["Ga", 0.834, 0.9999, 0.5392], ["Ga", 0.6671, 0.1674, 0.5387], ["Ga", 0.8325, 0.4993, 0.5401], ["Ga", 0.0007, 0.8339, 0.5403], ["Ga", 1.0, 0.334, 0.5397], ["N", 0.0, 0.5, 0.5261], ["N", 0.1667, 0.8333, 0.5261], ["N", 0.0, 0.0, 0.5261], ["N", 0.1667, 0.3333, 0.5261], ["N", 0.3333, 0.6667, 0.5261], ["N", 0.3333, 0.1667, 0.5261], ["N", 0.5, 0.5, 0.5261], ["N", 0.6667, 0.8333, 0.5261], ["N", 0.5, 0.0, 0.5261], ["N", 0.6667, 0.3333, 0.5261], ["N", 0.8333, 0.6667, 0.5261], ["N", 0.8333, 0.1667, 0.5261], ["Ga", 0.0, 0.5, 0.4846], ["Ga", 0.1667, 0.8333, 0.4846], ["Ga", 0.0, 0.0, 0.4846], ["Ga", 0.1667, 0.3333, 0.4846], ["Ga", 0.3333, 0.6667, 0.4846], ["Ga", 0.3333, 0.1667, 0.4846], ["Ga", 0.5, 0.5, 0.4846], ["Ga", 0.6667, 0.8333, 0.4846], ["Ga", 0.5, 0.0, 0.4846], ["Ga", 0.6667, 0.3333, 0.4846], ["Ga", 0.8333, 0.6667, 0.4846], ["Ga", 0.8333, 0.1667, 0.4846], ["N", 0.1667, 0.6667, 0.471], ["N", 0.3333, 1.0, 0.471], ["N", 0.1667, 0.1667, 0.471], ["N", 0.3333, 0.5, 0.471], ["N", 0.5, 0.8333, 0.471], ["N", 0.5, 0.3333, 0.471], ["N", 0.6667, 0.6667, 0.471], ["N", 0.8333, 1.0, 0.471], ["N", 0.6667, 0.1667, 0.471], ["N", 0.8333, 0.5, 0.471], ["N", 0.0, 0.8333, 0.471], ["N", 1.0, 0.3333, 0.471], ["Ga", 0.1667, 0.6667, 0.4296], ["Ga", 0.3333, 1.0, 0.4296], ["Ga", 0.1667, 0.1667, 0.4296], ["Ga", 0.3333, 0.5, 0.4296], ["Ga", 0.5, 0.8333, 0.4296], ["Ga", 0.5, 0.3333, 0.4296], ["Ga", 0.6667, 0.6667, 0.4296], ["Ga", 0.8333, 1.0, 0.4296], ["Ga", 0.6667, 0.1667, 0.4296], ["Ga", 0.8333, 0.5, 0.4296], ["Ga", 0.0, 0.8333, 0.4296], ["Ga", 1.0, 0.3333, 0.4296], ["N", 0.0, 0.5, 0.416], ["N", 0.1667, 0.8333, 0.416], ["N", 0.0, 0.0, 0.416], ["N", 0.1667, 0.3333, 0.416], ["N", 0.3333, 0.6667, 0.416], ["N", 0.3333, 0.1667, 0.416], ["N", 0.5, 0.5, 0.416], ["N", 0.6667, 0.8333, 0.416], ["N", 0.5, 0.0, 0.416], ["N", 0.6667, 0.3333, 0.416], ["N", 0.8333, 0.6667, 0.416], ["N", 0.8333, 0.1667, 0.416], ["Ga", 0.0, 0.5, 0.3745], ["Ga", 0.1667, 0.8333, 0.3745], ["Ga", 0.0, 0.0, 0.3745], ["Ga", 0.1667, 0.3333, 0.3745], ["Ga", 0.3333, 0.6667, 0.3745], ["Ga", 0.3333, 0.1667, 0.3745], ["Ga", 0.5, 0.5, 0.3745], ["Ga", 0.6667, 0.8333, 0.3745], ["Ga", 0.5, 0.0, 0.3745], ["Ga", 0.6667, 0.3333, 0.3745], ["Ga", 0.8333, 0.6667, 0.3745], ["Ga", 0.8333, 0.1667, 0.3745], ["N", 0.1667, 0.6667, 0.3609], ["N", 0.3333, 1.0, 0.3609], ["N", 0.1667, 0.1667, 0.3609], ["N", 0.3333, 0.5, 0.3609], ["N", 0.5, 0.8333, 0.3609], ["N", 0.5, 0.3333, 0.3609], ["N", 0.6667, 0.6667, 0.3609], ["N", 0.8333, 1.0, 0.3609], ["N", 0.6667, 0.1667, 0.3609], ["N", 0.8333, 0.5, 0.3609], ["N", 0.0, 0.8333, 0.3609], ["N", 1.0, 0.3333, 0.3609], ["H", 0.3333, 1.0, 0.3393], ["H", 0.1667, 0.1667, 0.3393], ["H", 0.3333, 0.5, 0.3393], ["H", 0.5, 0.8333, 0.3393], ["H", 0.6667, 0.6667, 0.3393], ["H", 0.6667, 0.1667, 0.3393], ["H", 0.8333, 0.5, 0.3393], ["H", 0.0, 0.8333, 0.3393], ["H", 1.0, 0.3333, 0.3393], ["Ga", 0.0032, 0.5013, 0.999], ["Ga", 0.1707, 0.8336, 0.9993], ["Ga", 0.0031, 0.9956, 0.9989], ["Ga", 0.1653, 0.3322, 0.0002], ["Ga", 0.3376, 0.672, 0.9995], ["Ga", 0.3341, 0.1652, 0.0103], ["Ga", 0.4954, 0.4967, 0.9962], ["Ga", 0.6672, 0.8374, 0.9974], ["Ga", 0.5052, 0.0168, 0.9986], ["Ga", 0.6676, 0.3349, 0.0123], ["Ga", 0.8256, 0.6619, 0.9968], ["Ga", 0.838, 0.1701, 0.9992], ["N", 0.1679, 0.6665, 0.0135], ["N", 0.3344, 0.9991, 0.0151], ["N", 0.1668, 0.1657, 0.0145], ["N", 0.3335, 0.5, 0.0128], ["N", 0.5038, 0.8453, 0.0121], ["N", 0.4996, 0.3356, 0.0151], ["N", 0.6614, 0.665, 0.0117], ["N", 0.8378, 0.0022, 0.0123], ["N", 0.6724, 0.1694, 0.0154], ["N", 0.8357, 0.5026, 0.014], ["N", 0.9977, 0.8265, 0.0123], ["N", 0.0012, 0.3351, 0.0137], ["Ga", 0.1674, 0.6665, 0.0547], ["Ga", 0.3333, 0.9964, 0.0565], ["Ga", 0.1632, 0.1664, 0.0563], ["Ga", 0.3336, 0.5005, 0.0542], ["Ga", 0.501, 0.8344, 0.054], ["Ga", 0.4992, 0.3363, 0.0576], ["Ga", 0.6662, 0.6669, 0.0536], ["Ga", 0.8334, 0.9995, 0.0541], ["Ga", 0.6674, 0.163, 0.0567], ["Ga", 0.8385, 0.5052, 0.0561], ["Ga", 0.9996, 0.8322, 0.054], ["Ga", 0.9998, 0.3338, 0.0549], ["N", 0.0, 0.5, 0.0686], ["N", 0.1667, 0.8333, 0.0686], ["N", 0.0, 0.0, 0.0686], ["N", 0.1667, 0.3333, 0.0686], ["N", 0.3333, 0.6667, 0.0686], ["N", 0.3333, 0.1667, 0.0686], ["N", 0.5, 0.5, 0.0686], ["N", 0.6667, 0.8333, 0.0686], ["N", 0.5, 0.0, 0.0686], ["N", 0.6667, 0.3333, 0.0686], ["N", 0.8333, 0.6667, 0.0686], ["N", 0.8333, 0.1667, 0.0686], ["Ga", 0.0, 0.5, 0.1101], ["Ga", 0.1667, 0.8333, 0.1101], ["Ga", 0.0, 0.0, 0.1101], ["Ga", 0.1667, 0.3333, 0.1101], ["Ga", 0.3333, 0.6667, 0.1101], ["Ga", 0.3333, 0.1667, 0.1101], ["Ga", 0.5, 0.5, 0.1101], ["Ga", 0.6667, 0.8333, 0.1101], ["Ga", 0.5, 0.0, 0.1101], ["Ga", 0.6667, 0.3333, 0.1101], ["Ga", 0.8333, 0.6667, 0.1101], ["Ga", 0.8333, 0.1667, 0.1101], ["N", 0.1667, 0.6667, 0.1237], ["N", 0.3333, 1.0, 0.1237], ["N", 0.1667, 0.1667, 0.1237], ["N", 0.3333, 0.5, 0.1237], ["N", 0.5, 0.8333, 0.1237], ["N", 0.5, 0.3333, 0.1237], ["N", 0.6667, 0.6667, 0.1237], ["N", 0.8333, 1.0, 0.1237], ["N", 0.6667, 0.1667, 0.1237], ["N", 0.8333, 0.5, 0.1237], ["N", 0.0, 0.8333, 0.1237], ["N", 1.0, 0.3333, 0.1237], ["Ga", 0.1667, 0.6667, 0.1651], ["Ga", 0.3333, 1.0, 0.1651], ["Ga", 0.1667, 0.1667, 0.1651], ["Ga", 0.3333, 0.5, 0.1651], ["Ga", 0.5, 0.8333, 0.1651], ["Ga", 0.5, 0.3333, 0.1651], ["Ga", 0.6667, 0.6667, 0.1651], ["Ga", 0.8333, 1.0, 0.1651], ["Ga", 0.6667, 0.1667, 0.1651], ["Ga", 0.8333, 0.5, 0.1651], ["Ga", 0.0, 0.8333, 0.1651], ["Ga", 1.0, 0.3333, 0.1651], ["N", 0.0, 0.5, 0.1787], ["N", 0.1667, 0.8333, 0.1787], ["N", 0.0, 0.0, 0.1787], ["N", 0.1667, 0.3333, 0.1787], ["N", 0.3333, 0.6667, 0.1787], ["N", 0.3333, 0.1667, 0.1787], ["N", 0.5, 0.5, 0.1787], ["N", 0.6667, 0.8333, 0.1787], ["N", 0.5, 0.0, 0.1787], ["N", 0.6667, 0.3333, 0.1787], ["N", 0.8333, 0.6667, 0.1787], ["N", 0.8333, 0.1667, 0.1787], ["Ga", 0.0, 0.5, 0.2202], ["Ga", 0.1667, 0.8333, 0.2202], ["Ga", 0.0, 0.0, 0.2202], ["Ga", 0.1667, 0.3333, 0.2202], ["Ga", 0.3333, 0.6667, 0.2202], ["Ga", 0.3333, 0.1667, 0.2202], ["Ga", 0.5, 0.5, 0.2202], ["Ga", 0.6667, 0.8333, 0.2202], ["Ga", 0.5, 0.0, 0.2202], ["Ga", 0.6667, 0.3333, 0.2202], ["Ga", 0.8333, 0.6667, 0.2202], ["Ga", 0.8333, 0.1667, 0.2202], ["N", 0.1667, 0.6667, 0.2338], ["N", 0.3333, 1.0, 0.2338], ["N", 0.1667, 0.1667, 0.2338], ["N", 0.3333, 0.5, 0.2338], ["N", 0.5, 0.8333, 0.2338], ["N", 0.5, 0.3333, 0.2338], ["N", 0.6667, 0.6667, 0.2338], ["N", 0.8333, 1.0, 0.2338], ["N", 0.6667, 0.1667, 0.2338], ["N", 0.8333, 0.5, 0.2338], ["N", 0.0, 0.8333, 0.2338], ["N", 1.0, 0.3333, 0.2338], ["H", 0.3333, 1.0, 0.2554], ["H", 0.1667, 0.1667, 0.2554], ["H", 0.3333, 0.5, 0.2554], ["H", 0.5, 0.8333, 0.2554], ["H", 0.6667, 0.6667, 0.2554], ["H", 0.6667, 0.1667, 0.2554], ["H", 0.8333, 0.5, 0.2554], ["H", 0.0, 0.8333, 0.2554], ["H", 1.0, 0.3333, 0.2554], ["O", 0.7431, 0.4913, 0.8467], ["O", 0.3578, 0.0017, 0.8323], ["La", 0.4587, 0.5638, 0.8372], ["O", 0.8064, 0.1377, 0.6328], ["O", 0.4455, 0.1598, 0.7029], ["O", 0.7429, 0.8749, 0.9024], ["La", 0.5459, 0.6558, 0.6679], ["O", 0.0792, 0.557, 0.9028], ["La", 0.0173, 0.7012, 0.934], ["O", 0.8057, 0.8451, 0.7504], ["O", 0.006, 0.0312, 0.6343], ["O", 0.7169, 0.3324, 0.9016], ["O", 0.0894, 0.0499, 0.8379], ["La", 0.1875, 0.6474, 0.6611], ["O", 0.8751, 0.6542, 0.891], ["O", 0.2008, 0.3443, 0.632], ["O", 0.6782, 0.8554, 0.6335], ["Si", 0.3411, 0.3449, 0.6436], ["O", 0.1812, 0.6515, 0.7415], ["O", 0.7448, 0.9996, 0.8086], ["O", 0.2089, 0.8491, 0.9614], ["O", 0.3185, 0.3935, 0.7774], ["O", 0.0346, 0.0019, 0.9608], ["La", 0.6281, 0.2283, 0.7359], ["La", 0.836, 0.2256, 0.7956], ["O", 0.1721, 0.8487, 0.6372], ["O", 0.0588, 0.1545, 0.7844], ["O", 0.6323, 0.6331, 0.799], ["O", 0.4013, 0.6913, 0.9064], ["O", 0.0564, 0.8578, 0.7836], ["La", 0.2723, 0.8919, 0.73], ["O", 0.538, 0.0182, 0.8886], ["Si", 0.759, 0.6222, 0.8662], ["La", 0.2536, 0.1909, 0.9399], ["Si", 0.1511, 0.311, 0.7715], ["O", 0.3519, 0.6787, 0.9611], ["O", 0.0704, 0.4273, 0.6855], ["Si", 0.6703, 0.9931, 0.6442], ["O", 0.607, 0.1915, 0.7842], ["La", 0.7985, 0.6278, 0.7328], ["La", 0.405, 0.0576, 0.6589], ["O", 0.4365, 0.3099, 0.8297], ["O", 0.6236, 0.2866, 0.6336], ["O", 0.5083, 0.7973, 0.8429], ["La", 0.034, 0.0151, 0.739], ["La", 0.6388, 0.425, 0.799], ["La", 0.5404, 0.2042, 0.8645], ["La", 0.683, 0.9319, 0.725], ["O", 0.4854, 0.4762, 0.6311], ["La", 0.9126, 0.4346, 0.8708], ["O", 0.1419, 0.2931, 0.7364], ["O", 0.9819, 0.5012, 0.6346], ["O", 0.3537, 0.3748, 0.6771], ["La", 0.7801, 0.465, 0.6596], ["O", 0.2344, 0.4867, 0.8515], ["O", 0.276, 0.1056, 0.7507], ["O", 0.317, 0.7186, 0.7966], ["O", 0.3634, 0.6619, 0.635], ["La", 0.2587, 0.1087, 0.8044], ["O", 0.8302, 0.7684, 0.8479], ["O", 0.3263, 0.1972, 0.6331], ["O", 0.8618, 0.4887, 0.7745], ["O", 0.9471, 0.0276, 0.6945], ["O", 0.7253, 0.2176, 0.8408], ["La", 0.4974, 0.9418, 0.805], ["O", 0.9885, 0.4972, 0.96], ["La", 0.8832, 0.0408, 0.9333], ["O", 0.518, 0.0985, 0.9628], ["O", 0.8047, 0.4314, 0.7095], ["La", 0.4137, 0.892, 0.9323], ["La", 0.9649, 0.8527, 0.6646], ["O", 0.1462, 0.2966, 0.9619], ["La", 0.3737, 0.3168, 0.7255], ["O", 0.0702, 0.6639, 0.8435], ["La", 0.3717, 0.639, 0.7575], ["La", 0.585, 0.6597, 0.9264], ["La", 0.0713, 0.8846, 0.87], ["La", 0.7066, 0.9881, 0.8666], ["O", 0.6612, 0.9933, 0.6781], ["O", 0.8051, 0.6202, 0.9588], ["O", 0.5308, 0.9841, 0.6304], ["La", 0.0794, 0.6609, 0.7954], ["O", 0.7408, 0.6489, 0.6871], ["O", 0.8096, 0.1779, 0.7435], ["O", 0.6791, 0.8499, 0.9588], ["O", 0.1007, 0.0621, 0.9023], ["O", 0.5096, 0.6844, 0.7152], ["La", 0.7329, 0.3241, 0.9468], ["La", 0.0046, 0.2124, 0.6645], ["O", 0.925, 0.2047, 0.8847], ["O", 0.2765, 0.3502, 0.908], ["La", 0.8447, 0.8574, 0.8028], ["O", 0.604, 0.5812, 0.8773], ["O", 0.4711, 0.4473, 0.9588], ["La", 0.2845, 0.7218, 0.8674], ["O", 0.4899, 0.9046, 0.7509], ["O", 0.0364, 0.8262, 0.7134], ["O", 0.0803, 0.4049, 0.7798], ["O", 0.3194, 0.8564, 0.6866], ["La", 0.9978, 0.4224, 0.7302], ["O", 0.2252, 0.8538, 0.9003], ["La", 0.2026, 0.4924, 0.9325], ["O", 0.5875, 0.4171, 0.7467], ["O", 0.8262, 0.6654, 0.6335], ["O", 0.8199, 0.1838, 0.9606], ["La", 0.1369, 0.2487, 0.8689]]}, "structure_after_r2scan": {"lattice_angstrom": [[9.567, 5.524, 0.0], [-9.567, 5.524, 0.0], [0.0, 0.0, 47.178]], "sites_fractional": [["Ga", 0.9981, 0.5011, 0.5962], ["Ga", 0.166, 0.833, 0.5982], ["Ga", 0.0016, 0.0025, 0.5963], ["Ga", 0.1704, 0.334, 0.5929], ["Ga", 0.3403, 0.6652, 0.5963], ["Ga", 0.3323, 0.1679, 0.5932], ["Ga", 0.5013, 0.498, 0.5917], ["Ga", 0.67, 0.8337, 0.5938], ["Ga", 0.5047, 0.9973, 0.5919], ["Ga", 0.6599, 0.3246, 0.5957], ["Ga", 0.8336, 0.6653, 0.5957], ["Ga", 0.8329, 0.1652, 0.5928], ["N", 0.1704, 0.6678, 0.5831], ["N", 0.3351, 0.9998, 0.5827], ["N", 0.166, 0.1655, 0.5802], ["N", 0.3348, 0.5, 0.58], ["N", 0.5022, 0.8298, 0.5802], ["N", 0.4997, 0.3306, 0.5798], ["N", 0.6677, 0.667, 0.5812], ["N", 0.8354, 0.9995, 0.5805], ["N", 0.6683, 0.1659, 0.5797], ["N", 0.8289, 0.4954, 0.5818], ["N", 0.0017, 0.834, 0.5824], ["N", 0.0015, 0.334, 0.5822], ["Ga", 0.1675, 0.6673, 0.5411], ["Ga", 0.3326, 0.9993, 0.5402], ["Ga", 0.1659, 0.166, 0.5393], ["Ga", 0.3334, 0.5007, 0.5392], ["Ga", 0.4999, 0.8319, 0.5393], ["Ga", 0.5005, 0.3327, 0.5391], ["Ga", 0.6677, 0.6673, 0.5396], ["Ga", 0.8341, 0.9997, 0.5395], ["Ga", 0.6671, 0.1675, 0.539], ["Ga", 0.8325, 0.4993, 0.5405], ["Ga", 0.0006, 0.8337, 0.5408], ["Ga", 0.0003, 0.3341, 0.54], ["N", 0.0, 0.5, 0.5261], ["N", 0.1667, 0.8333, 0.5261], ["N", 0.0, 0.0, 0.5261], ["N", 0.1667, 0.3333, 0.5261], ["N", 0.3333, 0.6667, 0.5261], ["N", 0.3333, 0.1667, 0.5261], ["N", 0.5, 0.5, 0.5261], ["N", 0.6667, 0.8333, 0.5261], ["N", 0.5, 0.0, 0.5261], ["N", 0.6667, 0.3333, 0.5261], ["N", 0.8333, 0.6667, 0.5261], ["N", 0.8333, 0.1667, 0.5261], ["Ga", 0.0, 0.5, 0.4846], ["Ga", 0.1667, 0.8333, 0.4846], ["Ga", 0.0, 0.0, 0.4846], ["Ga", 0.1667, 0.3333, 0.4846], ["Ga", 0.3333, 0.6667, 0.4846], ["Ga", 0.3333, 0.1667, 0.4846], ["Ga", 0.5, 0.5, 0.4846], ["Ga", 0.6667, 0.8333, 0.4846], ["Ga", 0.5, 0.0, 0.4846], ["Ga", 0.6667, 0.3333, 0.4846], ["Ga", 0.8333, 0.6667, 0.4846], ["Ga", 0.8333, 0.1667, 0.4846], ["N", 0.1667, 0.6667, 0.471], ["N", 0.3333, 1.0, 0.471], ["N", 0.1667, 0.1667, 0.471], ["N", 0.3333, 0.5, 0.471], ["N", 0.5, 0.8333, 0.471], ["N", 0.5, 0.3333, 0.471], ["N", 0.6667, 0.6667, 0.471], ["N", 0.8333, 1.0, 0.471], ["N", 0.6667, 0.1667, 0.471], ["N", 0.8333, 0.5, 0.471], ["N", 0.0, 0.8333, 0.471], ["N", 1.0, 0.3333, 0.471], ["Ga", 0.1667, 0.6667, 0.4296], ["Ga", 0.3333, 1.0, 0.4296], ["Ga", 0.1667, 0.1667, 0.4296], ["Ga", 0.3333, 0.5, 0.4296], ["Ga", 0.5, 0.8333, 0.4296], ["Ga", 0.5, 0.3333, 0.4296], ["Ga", 0.6667, 0.6667, 0.4296], ["Ga", 0.8333, 1.0, 0.4296], ["Ga", 0.6667, 0.1667, 0.4296], ["Ga", 0.8333, 0.5, 0.4296], ["Ga", 0.0, 0.8333, 0.4296], ["Ga", 1.0, 0.3333, 0.4296], ["N", 0.0, 0.5, 0.416], ["N", 0.1667, 0.8333, 0.416], ["N", 0.0, 0.0, 0.416], ["N", 0.1667, 0.3333, 0.416], ["N", 0.3333, 0.6667, 0.416], ["N", 0.3333, 0.1667, 0.416], ["N", 0.5, 0.5, 0.416], ["N", 0.6667, 0.8333, 0.416], ["N", 0.5, 0.0, 0.416], ["N", 0.6667, 0.3333, 0.416], ["N", 0.8333, 0.6667, 0.416], ["N", 0.8333, 0.1667, 0.416], ["Ga", 0.0, 0.5, 0.3745], ["Ga", 0.1667, 0.8333, 0.3745], ["Ga", 0.0, 0.0, 0.3745], ["Ga", 0.1667, 0.3333, 0.3745], ["Ga", 0.3333, 0.6667, 0.3745], ["Ga", 0.3333, 0.1667, 0.3745], ["Ga", 0.5, 0.5, 0.3745], ["Ga", 0.6667, 0.8333, 0.3745], ["Ga", 0.5, 0.0, 0.3745], ["Ga", 0.6667, 0.3333, 0.3745], ["Ga", 0.8333, 0.6667, 0.3745], ["Ga", 0.8333, 0.1667, 0.3745], ["N", 0.1667, 0.6667, 0.3609], ["N", 0.3333, 1.0, 0.3609], ["N", 0.1667, 0.1667, 0.3609], ["N", 0.3333, 0.5, 0.3609], ["N", 0.5, 0.8333, 0.3609], ["N", 0.5, 0.3333, 0.3609], ["N", 0.6667, 0.6667, 0.3609], ["N", 0.8333, 1.0, 0.3609], ["N", 0.6667, 0.1667, 0.3609], ["N", 0.8333, 0.5, 0.3609], ["N", 0.0, 0.8333, 0.3609], ["N", 1.0, 0.3333, 0.3609], ["H", 0.3333, 1.0, 0.3393], ["H", 0.1667, 0.1667, 0.3393], ["H", 0.3333, 0.5, 0.3393], ["H", 0.5, 0.8333, 0.3393], ["H", 0.6667, 0.6667, 0.3393], ["H", 0.6667, 0.1667, 0.3393], ["H", 0.8333, 0.5, 0.3393], ["H", 0.0, 0.8333, 0.3393], ["H", 1.0, 0.3333, 0.3393], ["Ga", 0.9982, 0.4971, 0.9998], ["Ga", 0.1658, 0.8372, 0.9994], ["Ga", 0.9961, 0.9946, 0.9993], ["Ga", 0.1622, 0.3278, 0.9982], ["Ga", 0.327, 0.6706, 0.9979], ["Ga", 0.3318, 0.1676, 0.0093], ["Ga", 0.4968, 0.5094, 0.9964], ["Ga", 0.6633, 0.8394, 0.9966], ["Ga", 0.4993, 0.0169, 0.9981], ["Ga", 0.6646, 0.336, 0.0115], ["Ga", 0.8285, 0.6646, 0.9962], ["Ga", 0.8328, 0.1693, 0.9995], ["N", 0.1611, 0.6677, 0.0135], ["N", 0.3321, 0.0016, 0.0154], ["N", 0.163, 0.1638, 0.0146], ["N", 0.3283, 0.5012, 0.0122], ["N", 0.4964, 0.8427, 0.0113], ["N", 0.4974, 0.3403, 0.0139], ["N", 0.6649, 0.6712, 0.0118], ["N", 0.8322, 0.002, 0.0128], ["N", 0.6671, 0.1694, 0.0154], ["N", 0.8326, 0.503, 0.0145], ["N", 0.9945, 0.8285, 0.0131], ["N", 1.0, 0.3322, 0.0137], ["Ga", 0.1667, 0.6669, 0.0543], ["Ga", 0.3331, 0.997, 0.0562], ["Ga", 0.1628, 0.1662, 0.0558], ["Ga", 0.3323, 0.5006, 0.0535], ["Ga", 0.4997, 0.8339, 0.0532], ["Ga", 0.4987, 0.3366, 0.0569], ["Ga", 0.6672, 0.6682, 0.0533], ["Ga", 0.8325, 0.9993, 0.054], ["Ga", 0.6669, 0.1633, 0.0563], ["Ga", 0.8378, 0.5051, 0.0558], ["Ga", 0.9989, 0.8322, 0.0541], ["Ga", 0.0003, 0.3333, 0.0545], ["N", 0.0, 0.5, 0.0686], ["N", 0.1667, 0.8333, 0.0686], ["N", 0.0, 0.0, 0.0686], ["N", 0.1667, 0.3333, 0.0686], ["N", 0.3333, 0.6667, 0.0686], ["N", 0.3333, 0.1667, 0.0686], ["N", 0.5, 0.5, 0.0686], ["N", 0.6667, 0.8333, 0.0686], ["N", 0.5, 0.0, 0.0686], ["N", 0.6667, 0.3333, 0.0686], ["N", 0.8333, 0.6667, 0.0686], ["N", 0.8333, 0.1667, 0.0686], ["Ga", 0.0, 0.5, 0.1101], ["Ga", 0.1667, 0.8333, 0.1101], ["Ga", 0.0, 0.0, 0.1101], ["Ga", 0.1667, 0.3333, 0.1101], ["Ga", 0.3333, 0.6667, 0.1101], ["Ga", 0.3333, 0.1667, 0.1101], ["Ga", 0.5, 0.5, 0.1101], ["Ga", 0.6667, 0.8333, 0.1101], ["Ga", 0.5, 0.0, 0.1101], ["Ga", 0.6667, 0.3333, 0.1101], ["Ga", 0.8333, 0.6667, 0.1101], ["Ga", 0.8333, 0.1667, 0.1101], ["N", 0.1667, 0.6667, 0.1237], ["N", 0.3333, 1.0, 0.1237], ["N", 0.1667, 0.1667, 0.1237], ["N", 0.3333, 0.5, 0.1237], ["N", 0.5, 0.8333, 0.1237], ["N", 0.5, 0.3333, 0.1237], ["N", 0.6667, 0.6667, 0.1237], ["N", 0.8333, 1.0, 0.1237], ["N", 0.6667, 0.1667, 0.1237], ["N", 0.8333, 0.5, 0.1237], ["N", 0.0, 0.8333, 0.1237], ["N", 1.0, 0.3333, 0.1237], ["Ga", 0.1667, 0.6667, 0.1651], ["Ga", 0.3333, 1.0, 0.1651], ["Ga", 0.1667, 0.1667, 0.1651], ["Ga", 0.3333, 0.5, 0.1651], ["Ga", 0.5, 0.8333, 0.1651], ["Ga", 0.5, 0.3333, 0.1651], ["Ga", 0.6667, 0.6667, 0.1651], ["Ga", 0.8333, 1.0, 0.1651], ["Ga", 0.6667, 0.1667, 0.1651], ["Ga", 0.8333, 0.5, 0.1651], ["Ga", 0.0, 0.8333, 0.1651], ["Ga", 1.0, 0.3333, 0.1651], ["N", 0.0, 0.5, 0.1787], ["N", 0.1667, 0.8333, 0.1787], ["N", 0.0, 0.0, 0.1787], ["N", 0.1667, 0.3333, 0.1787], ["N", 0.3333, 0.6667, 0.1787], ["N", 0.3333, 0.1667, 0.1787], ["N", 0.5, 0.5, 0.1787], ["N", 0.6667, 0.8333, 0.1787], ["N", 0.5, 0.0, 0.1787], ["N", 0.6667, 0.3333, 0.1787], ["N", 0.8333, 0.6667, 0.1787], ["N", 0.8333, 0.1667, 0.1787], ["Ga", 0.0, 0.5, 0.2202], ["Ga", 0.1667, 0.8333, 0.2202], ["Ga", 0.0, 0.0, 0.2202], ["Ga", 0.1667, 0.3333, 0.2202], ["Ga", 0.3333, 0.6667, 0.2202], ["Ga", 0.3333, 0.1667, 0.2202], ["Ga", 0.5, 0.5, 0.2202], ["Ga", 0.6667, 0.8333, 0.2202], ["Ga", 0.5, 0.0, 0.2202], ["Ga", 0.6667, 0.3333, 0.2202], ["Ga", 0.8333, 0.6667, 0.2202], ["Ga", 0.8333, 0.1667, 0.2202], ["N", 0.1667, 0.6667, 0.2338], ["N", 0.3333, 1.0, 0.2338], ["N", 0.1667, 0.1667, 0.2338], ["N", 0.3333, 0.5, 0.2338], ["N", 0.5, 0.8333, 0.2338], ["N", 0.5, 0.3333, 0.2338], ["N", 0.6667, 0.6667, 0.2338], ["N", 0.8333, 1.0, 0.2338], ["N", 0.6667, 0.1667, 0.2338], ["N", 0.8333, 0.5, 0.2338], ["N", 0.0, 0.8333, 0.2338], ["N", 1.0, 0.3333, 0.2338], ["H", 0.3333, 1.0, 0.2554], ["H", 0.1667, 0.1667, 0.2554], ["H", 0.3333, 0.5, 0.2554], ["H", 0.5, 0.8333, 0.2554], ["H", 0.6667, 0.6667, 0.2554], ["H", 0.6667, 0.1667, 0.2554], ["H", 0.8333, 0.5, 0.2554], ["H", 0.0, 0.8333, 0.2554], ["H", 1.0, 0.3333, 0.2554], ["O", 0.7686, 0.4653, 0.8476], ["O", 0.366, 0.9811, 0.8325], ["La", 0.4872, 0.5453, 0.8373], ["O", 0.8099, 0.1391, 0.6324], ["O", 0.4582, 0.1601, 0.703], ["O", 0.7764, 0.8907, 0.9034], ["La", 0.5611, 0.6491, 0.6673], ["O", 0.1194, 0.5295, 0.9044], ["La", 0.0613, 0.6753, 0.9339], ["O", 0.8167, 0.837, 0.7504], ["O", 0.0055, 0.0244, 0.6347], ["O", 0.7369, 0.3119, 0.902], ["O", 0.1107, 0.0314, 0.8375], ["La", 0.1939, 0.6427, 0.6623], ["O", 0.9029, 0.6323, 0.8923], ["O", 0.2009, 0.3386, 0.6323], ["O", 0.6792, 0.8569, 0.6342], ["Si", 0.3409, 0.3379, 0.6439], ["O", 0.1882, 0.6426, 0.7417], ["O", 0.7629, 0.982, 0.8085], ["O", 0.1964, 0.8722, 0.9618], ["O", 0.335, 0.3926, 0.7797], ["O", 0.0089, 0.9898, 0.9612], ["La", 0.6406, 0.2177, 0.7357], ["La", 0.85, 0.2048, 0.7953], ["O", 0.1731, 0.8454, 0.6374], ["O", 0.0756, 0.1511, 0.7857], ["O", 0.6674, 0.6187, 0.7988], ["O", 0.4513, 0.6865, 0.9086], ["O", 0.0722, 0.8398, 0.7818], ["La", 0.2738, 0.8822, 0.7318], ["O", 0.5579, 1.0, 0.8879], ["Si", 0.7906, 0.6002, 0.8664], ["La", 0.2344, 0.0989, 0.9393], ["Si", 0.1683, 0.3093, 0.7734], ["O", 0.3048, 0.6722, 0.9598], ["O", 0.0769, 0.4215, 0.6855], ["Si", 0.6738, 0.9964, 0.6447], ["O", 0.6172, 0.1755, 0.7841], ["La", 0.8137, 0.6212, 0.7349], ["La", 0.4057, 0.0535, 0.6603], ["O", 0.4545, 0.2945, 0.8308], ["O", 0.6274, 0.2881, 0.6338], ["O", 0.5291, 0.7777, 0.8424], ["La", 0.042, 0.014, 0.7396], ["La", 0.6636, 0.408, 0.7995], ["La", 0.5616, 0.1923, 0.8651], ["La", 0.6933, 0.9232, 0.7245], ["O", 0.4833, 0.4697, 0.6308], ["La", 0.9442, 0.4112, 0.8729], ["O", 0.1605, 0.2969, 0.7381], ["O", 0.9874, 0.5042, 0.6348], ["O", 0.3557, 0.3633, 0.6775], ["La", 0.7852, 0.4598, 0.6607], ["O", 0.2727, 0.4648, 0.8563], ["O", 0.2831, 0.0986, 0.7503], ["O", 0.3308, 0.7062, 0.7958], ["O", 0.3667, 0.66, 0.6348], ["La", 0.2793, 0.0999, 0.8042], ["O", 0.8656, 0.743, 0.8471], ["O", 0.3265, 0.1908, 0.6331], ["O", 0.8778, 0.4776, 0.7723], ["O", 0.9548, 0.0239, 0.6949], ["O", 0.7421, 0.193, 0.8411], ["La", 0.5108, 0.9257, 0.8055], ["O", 0.965, 0.474, 0.962], ["La", 0.9025, 0.0743, 0.9322], ["O", 0.5065, 0.0945, 0.9624], ["O", 0.816, 0.4219, 0.7092], ["La", 0.4636, 0.8823, 0.9326], ["La", 0.9715, 0.8474, 0.6655], ["O", 0.1528, 0.282, 0.9608], ["La", 0.3876, 0.3127, 0.7261], ["O", 0.0973, 0.6387, 0.8451], ["La", 0.3817, 0.6312, 0.7558], ["La", 0.6632, 0.6772, 0.9265], ["La", 0.1034, 0.8583, 0.8674], ["La", 0.7285, 0.9759, 0.8646], ["O", 0.6729, 0.0065, 0.6785], ["O", 0.8159, 0.6266, 0.9582], ["O", 0.534, 0.9868, 0.6308], ["La", 0.0948, 0.6426, 0.7964], ["O", 0.7496, 0.6404, 0.6884], ["O", 0.8237, 0.1642, 0.7436], ["O", 0.6606, 0.8539, 0.9582], ["O", 0.105, 0.0161, 0.9012], ["O", 0.5159, 0.6802, 0.7128], ["La", 0.7291, 0.3247, 0.9468], ["La", 0.0042, 0.2057, 0.6651], ["O", 0.9573, 0.1967, 0.8848], ["O", 0.3097, 0.2899, 0.9094], ["La", 0.8663, 0.8419, 0.8031], ["O", 0.6391, 0.5706, 0.8774], ["O", 0.4882, 0.5027, 0.9583], ["La", 0.3145, 0.701, 0.8697], ["O", 0.5004, 0.8924, 0.7509], ["O", 0.0459, 0.8254, 0.7132], ["O", 0.0919, 0.3982, 0.782], ["O", 0.3194, 0.8535, 0.6871], ["La", 0.0072, 0.413, 0.7312], ["O", 0.2529, 0.8343, 0.9021], ["La", 0.2771, 0.4762, 0.9309], ["O", 0.5997, 0.4051, 0.7474], ["O", 0.8203, 0.6625, 0.6341], ["O", 0.8045, 0.1744, 0.9615], ["La", 0.1692, 0.2227, 0.8703]]}, "definitions": "The barrier for holes is the channel's valence edge less the insulator's, and that for electrons is the insulator's conduction edge less the channel's. By our own rule, the glass's valence edge passes over one filled level for every 20 anions, which in oxides usually puts it 0.2 to 0.7 eV under the highest, and with nitrogen can put it further. Its conduction edge passes over up to as many empty levels that are spread over fewer than ten atoms.", "run_times": ["r²SCAN and HSE06 on the channel's crystal (4 atoms): 11 s on 16 vCPUs (Intel Xeon).", "melt, quench and vibrations of the glass with PET-MAD, 6 runs (97 atoms): 786 to 857 s each on 4 vCPUs (Intel Xeon).", "r²SCAN relaxation of the glass in the DFT code, 6 runs (97 atoms): 129 to 767 s each on 16 vCPUs (AMD EPYC, Intel Xeon).", "levels of the glass in the DFT code, once with HSE06 and twice with dielectric-dependent PBE0, 6 runs (97 atoms): 252 to 488 s each on 16 vCPUs (AMD EPYC, Intel Xeon).", "melt and quench of the insulator on the channel with PET-MAD, 10 runs (274 atoms): 619 to 1,466 s each on 16 vCPUs (AMD EPYC, Intel Xeon).", "r²SCAN relaxation of the stack in the DFT code, 10 runs (364 atoms): 584 to 950 s each on 16 vCPUs (AMD EPYC, Intel Xeon)."]}